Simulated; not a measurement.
{"film": "amorphous InGaZnO₄ of low density (5.24 g/cm³)", "defect": "an oxygen vacancy", "series": "Oxygen vacancies in amorphous InGaZnO₄ of low density (5.24 g/cm³), from site to site", "method": "Plane-wave PAW DFT in our DFT code, at the one k-point (¼, ¼, ¼) and at the film's own fixed lattice. r²SCAN found the structures, with the middle of a smooth cutoff at 330 eV in the searches and then at 540 eV. HSE06, DD-PBE0 and HISS are single points at those structures, at 510 eV. DD-PBE0 has 1/ε∞ = 0.307 of exact exchange, by the film's calculated ε∞, and HISS is a double range-separated hybrid. An even number of electrons was relaxed without spin, and then tested for a lower magnetic state in r²SCAN, but in the hybrids only at saddles with a narrow gap. \"HSE06, relaxed\" is no single point, but has each structure converged again in HSE06. At each charge DFT relaxed starting structures about the site, and for a full shell that stayed there a learned potential proposed more. The lowest form at the site was taken, which needn't be the lowest in the cell. Where hops were searched, it then settled, step by step, into any lower minimum that it reaches with its electrons kept, either over less than 0.2 eV or, if that minimum is no hop away, by a way no higher than its lowest hop. Values are for the settled form unless they say otherwise. A vacancy lies at that O site of the perfect film which is left over when all O are matched to those by the least movement, so it can move while trapped electrons stay on some of the same metals. An ionised one often settles at another site, and its main level then includes that move. Annealing, which wasn't done, would let an ionised one find lower sites and the glass close up further about it, and so raise its levels. A formation energy has the Fermi level at the conduction edge, counts O from ½O₂ and H from ½H₂ at rest, and has Kumagai and Oba's correction for a charge's images. A level (q/q′) is the Fermi level at which those charges tie. Levels are counted from the same method's conduction edge in the perfect cell, with its atoms at rest, so a negative one is in the gap and a positive one in the band. That edge is at Γ, from a 2×2×2 mesh. Electrons that spread over more than a quarter of the atoms are the band's, and give no value. Atoms' shares and charges, lengths and harmonic wavenumbers are r²SCAN's. A free energy adds the ideal gas and three modes for each atom that comes or goes, and no other change in the film's vibrations or edges. To see whether the glass itself had relaxed, each full shell's form was undone, with any missing O put back in the best of up to 25 holes. A form one hop away wasn't, and may include such a gain. It's the end of one of the lowest few hops, and others may end lower. In, Ga and Zn count as bonded to O within 2.65, 2.35 and 2.5 Å, and to H within 2.45, 2.2 and 2.25. A bond to O is broken or made if it passes that by 0.15 Å on both sides. Coordinates are in Å from the O, the vacant site, the H or the middle of two H.", "film's_making": "The film is modelled by 8 cubic, periodic and stoichiometric cells of 168 atoms, with no surface and no hydrogen of their own. A learned potential cooled each from a melt, at 10 K/ps from 1,900 to 700 K, in a swollen box that it then released, which left it less dense, with wider voids. r²SCAN relaxed the cells to zero pressure, though a cube keeps a shear stress of about 1 GPa, and aged them: it put a vacancy (neutral, and +2) or a proton at each O, or a hydride beside each metal atom, relaxed, undid that and relaxed again, and kept any form that was over 0.04 eV lower with no O–O or metal–metal bond. A wider search can still find lower ones. A sputtered or ALD film isn't made so, and its structure may differ.", "known_errors": "At 34 sites r²SCAN's search was repeated with twice the effort and another seed. Of their 60 forms, 49 kept their energy within 0.05 eV. Seven came out lower, by up to 0.4 eV (about 30% of r²SCAN's gap), and four higher, by up to 0.75. Forms in five compositions were relaxed again in cells eight times as large, in r²SCAN at the lower cutoff and with no new search. Some bare vacancies then gave their electrons to the band, and fell by 0.4 to 1.5 eV (30% of r²SCAN's gap or more), so the small cell can hold forms that a film wouldn't. They were all three neutral ones whose filled level lay within 0.3 eV of the conduction edge, three of 13 from there to 0.7, and seven of nine at +1 within 0.6, but none of 13 deeper forms. With electrons kept at the defect, 39 levels moved by 0.05 eV (root mean square; 4% of that gap), and 81 formation energies by 0.06, but 20 others, in which more than five atoms move over 0.5 Å, by 0.18 (15%). At the same structures, 16 r²SCAN levels differed in VASP by 0.04 eV, and 40 formation energies by 0.07 (root mean squares; 3 and 5% of the gap). From each method's conduction edge, 29 levels lay on average 0.57 eV higher in r²SCAN than in the RPA with G₀W₀'s edge, and 0.40 higher in HSE06 (19 and 14% of G₀W₀'s gap). DD-PBE0's and HISS's differed from the RPA's by 2 and 5% of it (root mean squares), though their gaps are 17% wider. Where the ionised vacancy barely stays at its site, how far it settles depends on the search. ", "lab_check": "We found no measured thermodynamic level or formation energy of this defect in an amorphous film, so those and their trends with composition are unchecked. In crystalline ZnO, each method makes the vacancy deep, with no stable +1 charge, as is observed. Its filled level's depth there was 32% (1.0 eV) less than its absorption peak's energy in HSE06, which misses our bar of 0.8 eV, and 9 to 11% less in DD-PBE0 and HISS. With no bar set, 53 neutral vacancies' filled levels in amorphous InGaZnO₄ were compared with the mean optical depths of states in two sorts of transistor, which were put down to vacancies only by comparison with DFT. On average HSE06's were 17 and 31% too shallow, DD-PBE0's 36 and 13% too deep, and HISS's within 15%. HSE06's gap of amorphous InGaZnO₄ is 21% under measured ones, and DD-PBE0's and HISS's are 8 to 9% over.", "cell": {"atoms": "In24 Ga24 Zn24 O96", "side_Å": 13.43, "film's_density_g/cm³": 5.24}, "site": "cell 7, site 163 (In2Zn), an O that was chosen at random, apart from its cell's others, but its defect then led to a lower form of the cell, in which it needn't be a typical one", "that_O_in_the_perfect_film": {"its_metals_(and_how_many_O_each_has)": "Zn at 1.84 Å (3 O), In at 2.12 Å (5 O), In at 2.16 Å (5 O)", "Bader_charge_e": -1.26}, "cell's_gap_eV": {"r²SCAN": 1.03, "HSE06": 2.12, "DD-PBE0": 3.36, "HSE06, relaxed": 2.22}, "calculated_static_permittivity_in_the_correction": 10.0, "charges": [{"charge": "+2", "starting_structures": "25, of which 12 went to another place or bonding", "has_settled_at_another_O_site": {"its_metals_(and_how_many_O_each_has)": "Ga at 1.83 Å (4 O), Zn at 1.94 Å (4 O), In at 2.15 Å (5 O)", "Bader_charge_e": -1.33}, "from_the_chosen_site_Å": 3.29, "film's_change": {"furthest_move": "O by 1.67 Å", "move_over_0.5_Å": "4 O and 2 Zn", "bonds_broken": "1 In–O, 1 Ga–O and 1 Zn–O", "bonds_made": "2 In–O and 3 Zn–O"}, "atoms_within_3.5_Å_xyz": "O -0.53 0.62 1.44; Ga 1.14 1.37 1.04; O 2.21 0.62 -0.33; In 1.52 -0.77 -1.68; Zn -1.78 -1.29 -1.05; O -0.27 -1.68 -2.12; O -2.77 0.27 -0.40; Zn -2.13 1.54 1.04; In 0.25 -0.43 3.19; O 1.89 0.68 2.56; O 1.00 0.62 -3.16; O 1.05 3.15 0.81; O -1.89 -2.87 0.11", "of_which_the_images'_correction_in_r²SCAN_eV": 0.47, "a_lower_form_one_hop_away": {"hop": "the vacancy moves", "barrier_in_r²SCAN_eV": 0.61}, "formation_energy_at_the_chosen_site,_before_it_settles_eV": {"r²SCAN": 4.07, "HSE06": 4.45, "DD-PBE0": 5.62, "HISS": 5.64, "HSE06, relaxed": 4.53}}, {"charge": "+1", "starting_structures": "5, of which 3 gave electrons to the conduction band", "trapped_electrons": {"of_the_highest_filled_level": "Zn with 2 O has 40% (and gains 0.47 e), In with 4 O has 6% (and gains 0.11 e)", "closest_of_those_metals": "Zn–In at 3.63 Å, against 3.45 in the perfect film"}, "film's_change": {"furthest_move": "O by 0.50 Å", "bonds_broken": "1 Zn–O"}, "trapped_electrons'_Kohn–Sham_level_eV": {"HSE06": -1.2, "DD-PBE0": -2.24, "HISS": -1.62, "HSE06, relaxed": -1.36}}, {"charge": "0", "starting_structures": "34, of which 2 gave electrons to the conduction band", "trapped_electrons": {"in_a_bond_whose_level_is_mixed_with_r²SCAN's_highest_valence_state,_or_lies_under_it": "In with 3 O (and gains 0.64 e), Zn with 2 O (and gains 0.50 e)", "closest_of_those_metals": "In–Zn at 2.53 Å, against 3.45 in the perfect film"}, "film's_change": {"furthest_move": "In by 1.05 Å", "move_over_0.5_Å": "1 In and 1 Zn", "bonds_broken": "2 In–O and 1 Zn–O"}, "trapped_electrons'_Kohn–Sham_level_eV": {"HSE06": -2.03, "DD-PBE0": -3.14, "HISS": -2.59, "HSE06, relaxed": -2.11}}], "notes": ["Adding this defect and undoing it lowered the cell by 0.88 eV in r²SCAN, so the search began again from the lower cell, in which the chosen O may have moved, and all values are counted from that."], "note_on_the_runs": "A run of rough relaxations has up to four, with the time of all and the steps of the longest.", "run_times": ["rough r²SCAN relaxations of a search, in our DFT code, 122 runs (167 to 168 atoms): 48 to 887 s each on 8 vCPUs (AMD EPYC, Intel Xeon).", "relaxations with a learned potential, and not DFT, 8 runs (167 atoms): 5 to 8 s each on one shared H100.", "r²SCAN relaxation and single point, in our DFT code, 8 runs (167 to 168 atoms): 191 to 466 s each on 8 vCPUs (AMD EPYC).", "single points in HSE06, DD-PBE0, HISS, with the search for lower states, in our DFT code, 5 runs (167 to 168 atoms): 40 to 103 s each on one H200.", "HSE06 relaxation and single point, in our DFT code, 5 runs (167 to 168 atoms): 22 to 37 s each on one H200.", "rough r²SCAN relaxations of a search, in our DFT code, 3 runs (167 atoms): 439 to 791 s each on 4 vCPUs (AMD EPYC, Intel Xeon).", "the molecule O₂ in each method, in our DFT code (2 atoms): 46 s on one H200.", "r²SCAN force constants by finite differences, in our DFT code (168 atoms): 310 s on 8 vCPUs (AMD EPYC).", "single points in r²SCAN, HSE06, DD-PBE0, HISS, with the search for lower states, in our DFT code (168 atoms): 143 s on one H200.", "single points in HSE06, with the search for lower states, in our DFT code (168 atoms): 40 s on one H200.", "r²SCAN relaxation and single point, in our DFT code (168 atoms): 15 s on one H200."]}